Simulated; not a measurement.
{"formula": "LaAgSe2", "space_group": "Pm", "property": "relaxed structure and formation energy", "method": {"name": "r²SCAN+rVV10", "program": "dft"}, "notes": ["The hull is built from a list of measured and predicted phases of these elements, in the same method. Most of those were relaxed by a learned potential and then loosely by DFT, which in a few left the potential's cell as it was.", "In our tests the cohesive energies of 22 transition metals missed by 0.4 eV per atom on average, and a compound carries its elements' errors in proportion.", "A label such as Se1 counts that element's sites, in the structure's order.", "The formation energy is relative to fcc Ag, double hcp La and trigonal Se.", "r²SCAN+rVV10 puts Cu's and Ag's filled d levels too high, so such a compound's gap is typically 0.6 to 1.1 eV too narrow, and can close."], "caution": "Some of these results are doubtful; see the notes after them.", "values": {"formation_energy_eV_per_atom": -1.423, "energy_above_hull_meV_per_atom": 111, "cohesive_energy_eV_per_atom": 4.62, "band_gap_eV": 0.3, "gap_is_direct": false, "least_direct_gap_eV": 0.97, "density_g_per_cm3": 6.56, "volume_Å3_per_atom": 25.59, "magnetic_order": "none", "dimensions_of_bonding": 3, "is_polar": true, "nearest_neighbours_Å": {"Ag–Se": 2.57, "La–Se": 2.97}, "neighbours": {"Ag": "5 Se (3 at 2.57 to 2.61 and 2 at 3.43 to 3.54 Å) and 2 La at 3.56 Å [2 more Se at 3.84 Å]", "La": "7 Se at 2.97 to 3.24 Å, 4 Ag (2 at 3.56 and 2 at 3.78 Å) and 2 La at 4.02 Å", "Se1": "3 Ag (1 at 2.61, 1 at 3.43 and 1 at 3.54 Å) and 4 La (2 at 3.04 and 2 at 3.14 Å)", "Se2": "2 Ag at 2.57 Å (127° apart) and 3 La (1 at 2.97, 1 at 3.17 and 1 at 3.24 Å)"}, "lowest_mixture_of_other_formulas": [{"formula": "La10Se19", "space_group": "P4_2/n", "share_of_atoms": 0.725, "formation_energy_eV_per_atom": -2.102, "structure_is_from": "the Materials Project"}, {"formula": "Ag", "share_of_atoms": 0.2}, {"formula": "Ag2Se", "space_group": "P2_12_12_1", "share_of_atoms": 0.075, "formation_energy_eV_per_atom": -0.125, "structure_is_from": "the Materials Project"}], "energy_above_that_mixture_meV_per_atom": 111}, "structure": {"cell": {"a": 4.017, "b": 4.609, "c": 5.703, "beta": 104.19}, "sites": [["Ag", "1a", 0, 0, 0], ["La", "1b", 0.0301, 0.5, 0.4795], ["Se", "1a", 0.4848, 0, 0.3992], ["Se", "1b", 0.7157, 0.5, 0.8987]], "relaxed_in": "r²SCAN+rVV10", "before_relaxation": {"source": "a calculated one from the Alexandria database", "space_group": "Pm", "cell": {"a": 4.026, "b": 4.617, "c": 6.222, "beta": 108.18}, "sites": [["Ag", "1a", 0, 0, 0], ["La", "1b", 0.2044, 0.5, 0.4431], ["Se", "1a", 0.6468, 0, 0.3268], ["Se", "1b", 0.8839, 0.5, 0.8108]]}}, "notes_on_the_results": {"notes": ["DFT reaches this structure both by itself and after a learned potential has taken the relaxation's first steps. No distortion of lower symmetry was looked for, except any that an order of spins or orbitals brings, so the crystal may be unstable against one.", "With a gap as narrow as this crystal's, r²SCAN+rVV10 can put the wrong valley lowest, as it does in Ge.", "The crystal's relaxation moved far from the starting structure.", "Through its 5 Se, Ag shares faces with 2 La, edges with 4 La, and corners with 8 Ag (Ag–Se–Ag 82 to 168°) and 4 La. Through its 7 Se, La shares faces with 2 Ag and 2 La, edges with 4 Ag and 2 La, and corners with 4 Ag and 8 La.", "Another structure of this formula, one built by analogy with a form of LaCuSe₂, in space group P2_1/c, lies 111 meV per atom below the crystal. That structure has a formation energy of −1.533 eV per atom and 24.9 Å³ per atom, and is listed with 16 atoms in its primitive cell. On its own mesh of k-points, that structure's gap is 1.3 eV in r²SCAN+rVV10.", "No moments survive from a start with parallel spins.", "The band gap is indirect, from the zone-boundary point k = (0, 0.5, 0.5) to the zone-boundary point k = (0, 0, 0.5). The least direct gap lies at the zone-boundary point k = (0, 0, 0.5). Here k is in the reciprocal axes of the conventional cell."], "on_the_method": {"known_error": "On compounds with a large volume per atom in our tests, it missed measured formation enthalpies by 0.06 eV per atom and volumes by 1.7% on average. Its competing phases and elements may have used any of our builds. Put on one zero, their energies agreed within 0.13 meV per atom in nine of ten, but about one magnetic run in fifty ended in another state."}}, "run_times": {"relaxation_and_ground_state": ["The learned potential PET-MAD, first guess at the structure, which DFT may not use (4 atoms): 12 s on 4 vCPUs (Intel Xeon).", "r²SCAN+rVV10 single point, 5 runs (4 atoms): from 14 s (90 k-points, spin-polarised) to 42 s (384 k-points) on 4 vCPUs (Intel Xeon), summing to 2.0 min.", "r²SCAN+rVV10 relaxation, 3 runs (4 atoms): from 12 s (90 k-points, 2 steps) to 27 s (60 k-points, 8 steps) on 4 vCPUs (Intel Xeon), summing to 61 s.", "r²SCAN+rVV10 single point with band energies (4 atoms, 224 k-points, bands at 334 k-points): 11 s on 16 vCPUs (Intel Xeon).", "r²SCAN+rVV10 single point with band energies, 2 runs (4 atoms, 224 k-points): 17 s (bands at 35 k-points) and 17 s (bands at 17 k-points) on 4 vCPUs (Intel Xeon).", "Together these used 18 vCPU-minutes."]}}